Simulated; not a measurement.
{"formula": "TiPtGa", "space_group": "P6_3/mmc", "property": "magnetic moments under pressure", "method": {"name": "r²SCAN, from cells of slightly less and more volume with the shape and atoms relaxed, at 0 K", "program": "dft", "known_error": "In our tests of r²SCAN on three strongly magnetic metals, the net moment's fall with pressure was within 12% of the measured one in two of them, but three times too small in YFe₂, and in 29 crystals whose d ln m/d ln V was 1 or more, another meta-GGA found no magnetic order in half, and typically differed by a factor of two in the rest."}, "notes": ["The values leave out spin–orbit coupling.", "The remaining notes are on the crystal's structure and ground state.", "A real form can lie above another if it is made at high pressure or temperature. DFT can also misrank two forms, as r²SCAN puts rutile above anatase, and hcp Co above bcc."], "caution": "The crystal's structure or ground state is in some doubt; see the notes after the results.", "values": {"log_moment_slope_with_log_volume": 4.86, "hydrostatic_bulk_modulus_GPa": 159}, "structure": {"cell": {"a": 4.365, "c": 5.558}, "sites": [["Ti", "2a", 0, 0, 0], ["Pt", "2c", "1/3", "2/3", 0.25], ["Ga", "2d", "1/3", "2/3", 0.75]], "relaxed_in": "r²SCAN", "starting_structure": "a calculated one from the Materials Project"}, "ground_state": {"method": "r²SCAN", "program": "dft", "energy_above_hull_meV_per_atom": 17, "magnetic_order": "antiferromagnetic"}, "notes_on_the_results": {"notes": ["With 2% less and more volume (steps of 0.02 in ln V), and the shape and atoms relaxed, in the same magnetic order, the pressure changes by +3.29 and −3.05 GPa, which is a bulk modulus of 159 GPa. Each 1% of volume changes a by 0.18% and c by 0.64%.", "The integral of the spin density's size, which is 0.19 μB per atom, changes by −11.22% when squeezed and by +8.21% when stretched, so d ln m/d ln V is 4.86.", "The remaining notes are on the crystal's structure and ground state.", "The crystal lies 17 meV per atom above another structure of this formula, one built by analogy with a form of HfPtGa, in space group P-62c.", "DFT often gives a metal weak moments that the real one lacks, so this one's may not be real.", "In its magnetic order, a distortion shifts atoms by up to 0.02 Å, which is averaged out in the structure that is given."]}, "run_times": {"this_property": ["r²SCAN relaxation in a fixed cell, 7 runs (12 atoms, 605 k-points, spin-polarised): from 20 s (1 step) to 44 s (4 steps) on 16 vCPUs (AMD EPYC), summing to 3.7 min."]}}